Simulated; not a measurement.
{"formula": "AgSn2SbSe4", "space_group": "P2/m", "property": "relaxed structure and formation energy", "method": {"name": "r²SCAN+rVV10", "program": "dft"}, "notes": ["A learned potential took the relaxation's first steps, and DFT finished it. No distortion of lower symmetry was looked for, except any that an order of spins or orbitals brings, so the crystal may be unstable against one.", "The values with spin–orbit coupling rest on a further run, with no atom moved. All the others leave it out.", "The hull is built from a list of measured and predicted phases of these elements, in the same method. Most of those were relaxed by a learned potential and then loosely by DFT, which in a few left the potential's cell as it was.", "In our tests the cohesive energies of 22 transition metals missed by 0.4 eV per atom on average, and a compound carries its elements' errors in proportion.", "The states at the Fermi level are averaged over about 0.1 eV.", "A label such as Sn1 counts that element's sites, in the structure's order.", "Our list of phases has no other structure of this formula, so none was compared.", "r²SCAN+rVV10 puts Cu's and Ag's filled d levels too high, so such a compound's gap is typically 0.6 to 1.1 eV too narrow, and can close."], "structure": {"cell": {"a": 7.079, "b": 4.188, "c": 7.126, "beta": 109.4}, "sites": [["Ag", "1a", 0, 0, 0], ["Sn", "1e", 0.5, 0.5, 0], ["Sn", "1g", 0.5, 0, 0.5], ["Sb", "1f", 0, 0.5, 0.5], ["Se", "2m", 0.2392, 0, 0.7535], ["Se", "2n", 0.2393, 0.5, 0.2441]], "relaxed_in": "r²SCAN+rVV10", "before_relaxation": {"source": "a calculated one from the Alexandria database", "space_group": "P2/m", "cell": {"a": 7.173, "b": 4.227, "c": 7.209, "beta": 109.38}, "sites": [["Ag", "1a", 0, 0, 0], ["Sn", "1e", 0.5, 0.5, 0], ["Sn", "1g", 0.5, 0, 0.5], ["Sb", "1f", 0, 0.5, 0.5], ["Se", "2m", 0.2378, 0, 0.7515], ["Se", "2n", 0.2379, 0.5, 0.2441]]}}, "values": {"formation_energy_eV_per_atom": -0.308, "energy_above_hull_meV_per_atom": 51, "cohesive_energy_eV_per_atom": 3.27, "band_gap_eV": 0.0, "states_at_fermi_level_per_eV_per_atom": 0.13, "unenhanced_sommerfeld_coefficient_mJ_per_K2_per_mol_of_atoms": 0.3, "density_g_per_cm3": 6.53, "volume_Å3_per_atom": 24.91, "magnetic_order": "none", "formation_energy_with_spin_orbit_eV_per_atom": -0.301, "band_gap_with_spin_orbit_eV": 0.0, "states_at_fermi_level_with_spin_orbit_per_eV_per_atom": 0.14, "dimensions_of_bonding": 3, "is_polar": false, "nearest_neighbours_Å": {"Ag–Se": 2.82, "Sb–Se": 2.87, "Sn–Se": 2.93}, "neighbours": {"Ag": "6 Se (2 at 2.82 and 4 at 2.88 Å) [AgSe₆ octahedron, angles 87 to 93°]", "Sn1": "6 Se (2 at 2.93 and 4 at 2.95 Å) [SnSe₆ octahedron]", "Sn2": "6 Se at 2.98 Å [SnSe₆ octahedron]", "Sb": "6 Se (2 at 2.87 and 4 at 2.91 Å) [SbSe₆ octahedron]", "Se1": "1 Ag at 2.82 Å, 2 Sb at 2.91 Å and 3 Sn (2 at 2.95 and 1 at 2.98 Å)", "Se2": "1 Sb at 2.87 Å, 2 Ag at 2.88 Å and 3 Sn (1 at 2.93 and 2 at 2.98 Å)"}, "lowest_mixture_of_other_formulas": [{"formula": "SnSe", "space_group": "Pnma", "share_of_atoms": 0.375, "formation_energy_eV_per_atom": -0.478, "structure_is_from": "the Materials Project"}, {"formula": "Sb2Se3", "space_group": "Pnma", "share_of_atoms": 0.312, "formation_energy_eV_per_atom": -0.289, "structure_is_from": "the Materials Project"}, {"formula": "AgSnSe2", "space_group": "R-3m", "share_of_atoms": 0.25, "formation_energy_eV_per_atom": -0.357, "structure_is_from": "the Materials Project"}, {"formula": "Ag", "share_of_atoms": 0.062}], "energy_above_that_mixture_meV_per_atom": 51}, "notes_on_the_results": {"notes": ["Through its 6 Se, Ag shares edges with 2 Ag, 6 Sn and 4 Sb, and corners with 6 Sn. Through its 6 Se, Sn1 shares edges with 4 Ag, 6 Sn and 2 Sb, and corners with 6 Sb. Through its 6 Se, Sn2 shares edges with 2 Ag, 6 Sn and 4 Sb, and corners with 6 Ag. Through its 6 Se, Sb shares edges with 4 Ag, 6 Sn and 2 Sb, and corners with 6 Sn.", "The formation energy is relative to fcc Ag, grey Sn, rhombohedral Sb and trigonal Se.", "No lower state came from starting with parallel spins.", "It has no gap, as the valence and conduction bands overlap, by at least 0.63 eV.", "With spin–orbit coupling it has no gap, as the valence and conduction bands overlap by at least 0.52 eV. Without it there is none, as they overlap by at least 0.63 eV. The two overlaps come from different k-points, so a change in them needn't all be the coupling's."], "on_the_method": {"known_error": "On compounds with a large volume per atom in our tests, it missed measured formation enthalpies by 0.06 eV per atom and volumes by 1.7% on average. Its competing phases and elements may have used any of our builds. Put on one zero, their energies agreed within 0.13 meV per atom in nine of ten, but about one magnetic run in fifty ended in another state."}}, "run_times": {"relaxation_and_ground_state": ["The learned potential PET-MAD, first guess at the structure, which DFT may not use (8 atoms): 16 s on 4 vCPUs (AMD EPYC).", "r²SCAN+rVV10 single point, 2 runs (8 atoms): 13 s (150 k-points, light settings) and 14 s (48 k-points, spin-polarised) on 4 vCPUs (AMD EPYC).", "r²SCAN+rVV10 single point, 3 runs (8 atoms): from 7 s (150 k-points, spin-polarised, light settings) to 10 s (420 k-points) on 16 vCPUs (AMD EPYC), summing to 25 s.", "r²SCAN+rVV10 relaxation (8 atoms, 210 k-points, 5 steps): 13 s on 16 vCPUs (AMD EPYC).", "r²SCAN+rVV10 single point with band energies, 4 runs (8 atoms, 240 k-points): from 7 s (bands at 34 k-points) to 26 s (bands at 1,062 k-points) on 16 vCPUs (AMD EPYC), summing to 54 s.", "r²SCAN+rVV10 single point with density of states (8 atoms, 96 k-points, 768-point k-mesh for the density of states): 10 s on 16 vCPUs (AMD EPYC).", "r²SCAN+rVV10+SOC single point with density of states (8 atoms, 96 k-points, 768-point k-mesh for the density of states): 35 s on 16 vCPUs (AMD EPYC).", "r²SCAN+rVV10+SOC single point with band energies (8 atoms, 96 k-points, bands at 15 k-points): 15 s on 16 vCPUs (AMD EPYC).", "Together these used 43 vCPU-minutes."]}}